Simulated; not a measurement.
{"defect": "a vacancy of O", "place": "5.4 Å into the amorphous SiO₂ from interface 1, relaxed Si₀.₂₅Ge₀.₇₅(001) under SiO₂", "stack": "SiO₂ on relaxed Si₀.₂₅Ge₀.₇₅(001)", "series": ["the O vacancy in a stack of SiO₂ on relaxed Si₀.₂₅Ge₀.₇₅(001), by its depth at interface 1, relaxed Si₀.₂₅Ge₀.₇₅(001) under SiO₂"], "model": "The clean cell has 212 atoms and is 11.2 × 11.2 Å in the plane. It repeats 18 Å of Si₀.₂₅Ge₀.₇₅ and 12 Å of amorphous SiO₂, with no vacuum. In the plane the Si₀.₂₅Ge₀.₇₅ has r²SCAN's lattice constant (a = 5.611 Å). The alloy is ordered, but its atoms that bond to the film's anions are all Si, and those that bear H are Ge. Its band edges are those of a 16-atom cell of another order, which in r²SCAN lay within 0.06 eV (about 10% of the gap) of the mean of six random 64-atom ones. The film is one small, fully bonded network of about 2.2 g/cm³, which stands in for the glass. The channel's atoms with one, two and three bonds to O number 5, 2 and 1 at interface 1, and 4, 3 and 2 at interface 2. The cell has the bonds of a model of SiO₂ on relaxed Si₀.₅Ge₀.₅(001). That is one of 48 networks that were annealed by switching bonds under a model of springs, with four H atoms on chosen sorts of site. The learned potential PET-MAD relaxed the lowest, and r²SCAN chose among eight for a low energy, a clean gap, a small field in the channel and a usual density. The cell was aged until 47 anneals and pushes with PET-MAD proposed nothing that r²SCAN put 0.01 eV lower. r²SCAN then relaxed its atoms and its period. A real interface has many local structures, and this is only one. The alloy's order has two planes of pure Ge and two of half Ge in turn, which a trend with depth will follow.", "method": "Plane-wave PAW DFT in our DFT code, with waves that fade out about a cutoff of 510 eV and end at 561, the one k-point (¼, ¼, ¼) and 0.01 eV of Gaussian smearing. The meta-GGA r²SCAN and the screened hybrid HSE06 each relaxed all the atoms, at a fixed lattice. The learned potential PET-MAD, which knows no charge, relaxed 48 starts near this site and proposed 14 forms. Rough neutral single points, and then the relaxed states' orbitals, suggested which charges could be stable with the Fermi level between about -1.6 and 2.5 eV on HSE06's scale below. No charge past ±4 was tried, nor past ±2 in a cell that differs from the clean one only by an O atom or an added H. r²SCAN relaxed the likeliest forms, and some that were built by rule, with the charge +2, +1 or 0. In each charge that it held, it also relaxed any new form among the lowest two that another learned potential found from those forms and 32 or more distortions. That search had two rounds, whose starts and forms are counted together, repeats included. The second had more and other distortions, and handed up to twice as many forms to r²SCAN. HSE06 relaxed the lowest of them and further starts, with the charge 0. Each charge's lowest state was then solved again, in every functional, with a free spin and a search for lower electronic states. A charge counts only if it stays at the defect. Its periodic images are removed by this study's own solution of Komsa and Pasquarello's model, with a Gaussian charge and a fitted dipole between layers of calculated permittivity, lined up at the far atoms. As a check, HSE06 relaxed each state again in a cell of twice the area, without that search. A layer's band edges are calculated apart, in the same functional on a k-mesh, and lined up by the potential at its inner atoms. They are the bulk material's, and lack a thin layer's confinement, though a monolayer's are those of the lone sheet. A crystal's have r²SCAN's shift from spin–orbit coupling, which nothing else has, and a glass's lie in the tails of its bands. No energy has vibrations or temperature.", "known_errors": "Against 10 measured levels of dangling bonds at Si and SiC under SiO₂, HSE06 was 0.58 eV off on average (28% of the gap). That failed our check, as it did no better between like cases than predicting no change. On Si its +1/0 levels were on average 0.31 eV too low (28%), and its 0/−1 levels 0.13 eV too high (12%). On SiC those of a C adatom over a second-layer C, which may not be the measured centre, were 2.01 eV too high (62%). Against 46 measured levels of main-group defects in bulk crystals, placed in the middle of such stacks' channels, HSE06 gave a value for 43, and was 0.13 eV off on average (7% of the gap). That missed our marks, but beat predicting no change between like cases. Against 24 measured levels of transition metals placed likewise, HSE06 was 0.18 eV off on average (13% of the gap). That passed our check. Against 9 measured levels in insulators, which are less surely assigned, HSE06 gave a value for 7, and was 0.54 eV off on average (8% of the insulator's calculated gap), mostly too low. That missed our marks, but beat predicting no change between like cases. Against 36 measured valence offsets at insulators, HSE06 was 0.73 eV off on average (36% of their size), mostly too low. That missed our marks, but beat predicting no change between like cases. HSE06's isotropic hyperfine couplings were a median of 22% from 9 measured ones. That missed our marks, but beat predicting no change between like cases. This stack's HSE06 barrier for electrons from Si₀.₂₅Ge₀.₇₅ into amorphous SiO₂, as a mean over its interfaces, is 0.81 eV (26%) under one laboratory's measurement. A 4×4 k-mesh moved r²SCAN's formation energies of seven defects by up to 0.03 eV (about 1%) in a stack on Si that is 12 Å wide, and a Si vacancy's by 0.18 eV (about 5%) in one of 11 Å. The search for forms had one round unless the method says two, and it can miss a lower one, above all in a glass. After one round, a harder search put some charge over 0.1 eV lower in r²SCAN in 18 of 70 random defects, by 0.55 eV on average (19% of those formation energies) and up to 1.3. After two, a third round did so in 8 of 50 others, by 0.47 eV on average (23% of those formation energies) and up to 1.0. A state with fewer than two unpaired electrons had our DFT code's light search for lower electronic states, and its standard one lowered none of 180 such states. In 139 defects, VASP's r²SCAN levels on the same structures differed by 0.02 eV on average (0.8% of the first layer's HSE06 gap).", "notes": ["Other charges were tried only in r²SCAN, which gave none that HSE06 took up. This cell can't show a shallow level.", "The defect may have further levels in its own layer's wider gap, since a charge whose orbital lies in the bands of Si₀.₂₅Ge₀.₇₅ can't be kept on it here."], "conventions": "Edges, levels and orbitals count from each functional's own valence edge of Si₀.₂₅Ge₀.₇₅, where that layer comes nearest to the defect. A formation energy has the Fermi level there, and exchanges atoms with O₂ molecules. Atoms keep their numbers in the clean stack. The near atoms' places count from the defect's centre, with z across the layers. Each is at its periodic image nearest that, so a bond may cross the cell's edge. An IAO charge is an atom's charge in our DFT code's intrinsic atomic orbitals.", "the_site_in_the_clean_stack_in_HSE06": {"atoms": [{"atom": "O153", "bonds_angstrom": ["Si 1.607", "Si 1.607"], "bond_angles_degrees": [151.1], "iao_charge": -0.92}], "distances_between_its_neighbours_angstrom": [3.11]}, "band_edges_eV": {"HSE06": {"Si₀.₂₅Ge₀.₇₅": {"valence": 0.0, "conduction": 0.83}, "amorphous SiO₂": {"valence": -4.35, "conduction": 3.12}}, "HISS": {"Si₀.₂₅Ge₀.₇₅": {"valence": 0.0, "conduction": 1.11}, "amorphous SiO₂": {"valence": -4.91, "conduction": 3.64}}, "TASK": {"Si₀.₂₅Ge₀.₇₅": {"valence": 0.0, "conduction": 0.82}, "amorphous SiO₂": {"valence": -4.1, "conduction": 4.4}}, "r²SCAN": {"Si₀.₂₅Ge₀.₇₅": {"valence": 0.0, "conduction": 0.48}, "amorphous SiO₂": {"valence": -3.71, "conduction": 2.65}}, "G₀W₀ from HSE06, in the bulk crystal, on HSE06's scale, with no like correction to the defect's levels": {"known_error": "G₀W₀'s edges aren't shown to be better than the hybrids'. It has no vertex terms or vibrations, its gap of Si is 1.41 eV, or 26% over the 1.12 measured at room temperature, and a start from r²SCAN made seven crystals' gaps 6 to 15% narrower.", "Si₀.₂₅Ge₀.₇₅": {"valence": -0.53, "conduction": 0.48}}}, "lowest held charges as the Fermi level rises through the gap of Si₀.₂₅Ge₀.₇₅": {"HSE06": ["0"], "HISS": ["0"], "TASK": ["0"], "r²SCAN": ["0"]}, "charge_states": [{"charge": "0", "formation_energy_eV": {"HSE06": 5.65, "HISS": 6.09, "r²SCAN": 5.82}, "in_HSE06": {"net_spin_moment_mu_B": 0, "atoms": [{"atom": "Si134", "bonds_angstrom": {"O174": 1.628, "O184": 1.63, "O190": 1.638, "Si135": 2.506}, "bond_angles_degrees": [103.9, 105.5, 106.8, 107.2, 115.1, 117.2], "iao_charge": 1.41, "iao_charge_in_the_clean_stack": 1.85}, {"atom": "Si135", "bonds_angstrom": {"O160": 1.619, "O197": 1.635, "O149": 1.642, "Si134": 2.506}, "bond_angles_degrees": [105.3, 105.9, 105.9, 106.5, 110.3, 122.0], "iao_charge": 1.4, "iao_charge_in_the_clean_stack": 1.85}], "distances_across_the_defect_angstrom": {"Si134–Si135": 2.51}, "new_bonds_angstrom": {"Si134–Si135": 2.51}, "largest_move_of_a_host_atom_angstrom": {"within 5 Å": 0.5, "beyond": 0.18}, "included_correction_for_periodic_images_eV": 0.0, "near_atoms_angstrom": {"Si134": [-1.16, -0.14, -0.6], "Si135": [0.99, -0.66, 0.58], "O184": [-1.99, 1.13, 0.0], "O149": [1.77, 0.46, 1.51], "O197": [2.12, -1.18, -0.49], "O190": [-1.09, 0.06, -2.22], "O160": [0.68, -1.92, 1.55], "O174": [-2.13, -1.42, -0.31], "Si114": [2.32, -0.99, -2.08], "O185": [2.2, 0.57, -2.42], "O188": [1.09, -1.74, -2.74], "O203": [1.36, 2.85, -1.5], "O166": [-2.28, -1.86, 2.26], "Si130": [-3.08, -1.98, 0.87], "Si129": [-3.27, 2.06, -0.3], "Si124": [2.67, 2.06, -2.0], "Si125": [3.05, 0.61, 2.51]}}, "change of HSE06's formation energy in a cell of twice the area, eV": -0.05}], "to_add_to_HSE06's_formation_energies_eV": {"with O from amorphous SiO₂ that is in equilibrium with the element Si": -4.29}, "charges_tried_and_not_held": {"r²SCAN": {"+2": "a hole lay in the stack's own filled states, wholly or in part"}}, "agreement_of_the_functionals": {"formation_energies_of_one_sign": "1 of 1"}, "run_times": ["r²SCAN relaxation in our DFT code, 10 runs (211 to 212 atoms): 55 to 632 s each on 16 vCPUs (AMD EPYC, AMD EPYC 9755, Intel Xeon).", "search of the defect's forms with the learned potential PET-MAD, 2 runs (211 atoms): 222 to 256 s each on 16 vCPUs (AMD EPYC).", "r²SCAN single point with a search for lower states in our DFT code, 2 runs (211 to 212 atoms): 140 to 183 s each on 16 vCPUs (AMD EPYC).", "r²SCAN rough single points on the proposed forms in our DFT code, 2 runs (211 atoms): 131 s each on 16 vCPUs (AMD EPYC, Intel Xeon).", "relaxations with a learned potential, and not DFT, 2 runs (211 atoms): 7 to 11 s each on one shared H100.", "HSE06 relaxation in our DFT code, 2 runs (211 to 212 atoms): 328 to 490 s each on 16 vCPUs (AMD EPYC, Intel Xeon).", "HSE06 single point with a search for lower states in our DFT code (212 atoms): 38 s on one H200.", "HSE06 single point with a search for lower states in our DFT code (211 atoms): 1,112 s on 32 vCPUs (Intel Xeon).", "HISS single point with a search for lower states in our DFT code (211 atoms): 892 s on 32 vCPUs (Intel Xeon).", "HISS single point with a search for lower states in our DFT code (212 atoms): 64 s on one H100.", "TASK single point with a search for lower states in our DFT code, 2 runs (211 to 212 atoms): 139 to 159 s each on 16 vCPUs (AMD EPYC).", "HSE06 relaxation in our DFT code (424 atoms): 44 s on one H200.", "HSE06 relaxation in our DFT code (423 atoms): 1,427 s on 60 vCPUs (Intel Xeon)."]}